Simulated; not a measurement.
{"formula": "MgAg5Sb", "space_group": "P4/mmm", "property": "plasma frequency and Fermi velocity", "method": {"name": "r²SCAN", "program": "The DFT code and BoltzTraP2 26.3.1", "known_error": "In our tests on 28 metals, its plasma frequencies missed the measured ones by 13% in the median and were mostly too high, most of all in the magnets Fe and FeSn, at 1.7 and 2.6 times the measured."}, "notes": ["BoltzTraP2 interpolated the bands from 354 irreducible k-points. The sums over the Fermi surface are at 300 K, without spin–orbit coupling. The plasma frequency is Drude's, unscreened. All electrons are taken to have one mean free path λ, which isn't calculated. Correlations that make electrons heavier are left out."], "structure": {"cell": {"a": 4.124, "c": 8.175}, "sites": [["Mg", "1a", 0, 0, 0], ["Ag", "1c", 0.5, 0.5, 0], ["Ag", "4i", 0, 0.5, 0.2519], ["Sb", "1d", 0.5, 0.5, 0.5]], "relaxed_in": "r²SCAN", "starting_structure": "a calculated one from the Alexandria database"}, "values": {"plasma_frequency_eV": 6.82, "rms_fermi_velocity_1e5_m_per_s": 9.81, "resistivity_times_mean_free_path_1e-16_ohm_m2": 11.0, "lowest_plasma_frequency_eV": 6.51, "highest_plasma_frequency_eV": 7.39, "resistivity_times_mean_free_path_along_best_axis_1e-16_ohm_m2": 9.9, "resistivity_times_mean_free_path_along_worst_axis_1e-16_ohm_m2": 11.6}, "ground_state": {"method": "r²SCAN", "program": "dft", "energy_above_hull_meV_per_atom": 146, "magnetic_order": "none"}, "notes_on_the_results": {"notes": ["The plasma frequency is 6.51 eV in the ab plane and 7.39 along c, with a root mean square of 6.82. On their own k-mesh, these sums have 0.37 states per eV and atom at the Fermi level.", "The resistivity times λ is 11.6 × 10⁻¹⁶ Ω m² in the ab plane and 9.90 along c, with a harmonic mean of 11.0."]}, "run_times": {"this_property": ["r²SCAN single point with band energies, 2 runs (7 atoms, 300 k-points): 23 s (bands at 65 k-points) and 26 s (bands at 147 k-points) on 4 vCPUs (Intel Xeon).", "r²SCAN single point with band energies, 3 runs (7 atoms, 300 k-points): from 8 s to 13 s (both of those: bands at 320 k-points) on 16 vCPUs, summing to 33 s.", "BoltzTraP2, band interpolation and Boltzmann transport, 3 runs (7 atoms, 6 bands): from 10 s (147 irreducible k-points) to 12 s (354 irreducible k-points) on 4 vCPUs (AMD EPYC), summing to 33 s.", "Together these used 14 vCPU-minutes."]}}